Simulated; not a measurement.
{"formula": "Nd4Re2O11", "space_group": "P4_2/n", "property": "orbital make-up of the electronic states", "method": {"name": "r²SCAN, with Löwdin's projections of the states", "program": "our DFT code", "known_error": "In our tests on 61 crystals, our DFT code and VASP agreed within 0.05 eV on a centre and 1 point on a share nine times in ten, but another choice of orbitals often changes a share by 10 to 60% of itself, and typically moves a centre by 0.1 eV, or by 0.3 for an early metal's d and 0.7 for a metal's p."}, "notes": ["Our DFT code projects the states on free atoms' orbitals, made orthogonal by Löwdin's method, and our own script averages over energy, so counts and shares are approximate.", "A shell's centre is the mean energy of the middle 80% of its filled states, over all its element's atoms, and its marks are the means around their 10% and 90% points. Its count includes its share of the bonds, so a formally empty shell has one too.", "What a shell has below the lowest energy that is counted, as in the 2s bands of N, O and F, is left out, so its count can be short.", "Energies are from the valence-band top, and states are counted down to −12 eV. A shell may have gaps between its marks, so its centre is a mean and needn't be a level. Weight in a distant band can pull a mark far out, and the centre too.", "The shares of the highest filled and the lowest empty state are means over any states that are degenerate with them. Those within 0.3 eV can differ, since a flatter band nearby can outweigh that state.", "The rest of the states lies in shells that aren't named, such as most elements' outer s, or in no orbital, as between the atoms. Most metals' empty p shells aren't projected on, so their neighbours' counts and shares take in part of that weight.", "The d shell of Nd is wide enough to take in part of the neighbours' states, so its weight in the filled states can be too high.", "These states are calculated without spin–orbit coupling, which would split Re 5d.", "The remaining notes are on the crystal's structure and ground state.", "Nd is calculated as trivalent, with its 4f electrons held in the core, so their moment and levels are left out. Its PAW file is pslibrary's, regenerated with an added f projector that was set by agreement with VASP.", "The ground state's values with spin–orbit coupling are our DFT code's without it, plus the changes that VASP finds in r²SCAN, since our DFT code can't add it with our PAW files that hold 4f electrons in the core."], "values": {"filled_shells": {"Nd 5d": {"electrons_per_atom": 1.2, "centre_eV": -4.49, "lower_mark_eV": -6.8, "upper_mark_eV": -2.7}, "Re 5d": {"electrons_per_atom": 4.3, "centre_eV": -5.43, "lower_mark_eV": -7.3, "upper_mark_eV": -0.8}, "O 2p": {"electrons_per_atom": 4.8, "centre_eV": -4.17, "lower_mark_eV": -6.8, "upper_mark_eV": -2.5}}, "shares_within_0.3_eV_of_the_valence_band_top_percent": {"Re 5d": 49, "O 2p": 43, "Nd 5d": 4, "the rest": 4}, "shares_within_0.3_eV_of_the_conduction_band_bottom_percent": {"Re 5d": 61, "O 2p": 30, "Nd 5d": 6, "the rest": 3}, "shares_of_the_highest_filled_state_percent": {"Re 5d": 49, "O 2p": 44, "Nd 5d": 3, "the rest": 4}, "shares_of_the_lowest_empty_state_percent": {"Re 5d": 63, "O 2p": 28, "Nd 5d": 6, "the rest": 3}}, "structure": {"origin_choice": 2, "cell": {"a": 12.723, "c": 5.618}, "sites": [["Nd", "8g", 0.1115, 0.694, 0.0696], ["Nd", "8g", 0.1175, 0.1847, 0.4985], ["Re", "8g", 0.0232, 0.5855, 0.5694], ["O", "2a", 0.25, 0.25, 0.25], ["O", "2b", 0.25, 0.25, 0.75], ["O", "8g", 0.0015, 0.0913, 0.1943], ["O", "8g", 0.0303, 0.3098, 0.2079], ["O", "8g", 0.0438, 0.8714, 0.2843], ["O", "8g", 0.0443, 0.3429, 0.691], ["O", "8g", 0.1472, 0.6966, 0.4897]], "relaxed_in": "r²SCAN", "starting_structure": "a measured one from the Crystallography Open Database"}, "ground_state": {"method": "r²SCAN", "program": "our DFT code", "energy_above_hull_meV_per_atom": 0, "magnetic_order_without_4f_moments": "none"}, "notes_on_the_results": {"notes": ["The remaining notes are on the crystal's structure and ground state.", "At its size, the gap in r²SCAN is typically 20 to 40% too narrow, by our tests, and can be under half the real one."]}, "run_times": {"this_property": ["Our DFT code, r²SCAN single point with density of states (68 atoms, 45 k-points, 250-point k-mesh for the density of states): 5.0 min on 16 vCPUs (Intel Xeon)."]}}